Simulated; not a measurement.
{"title": "Selective deposition: GaCl₃ [gallium trichloride] on a layer of the inhibitor BuSH [butanethiol] on amorphous HfO₂ with 6.7 OH per nm²", "layer": {"each_molecule_binds_by": "BuSH + OH* → C₄H₉S* + H₂O", "molecules_in_the_full_cell": 4, "molecules_per_nm2": 3.3, "note": "The layer is taken as given here, whether or not it would form and last at a process's temperature."}, "notation": "A star marks what is bound to the surface, and an inhibitor's group is written as its formula in square brackets.", "series": [{"series": "Selective deposition: GaCl₃ [gallium trichloride] on a layer of BuSH [butanethiol] on each surface", "what_changes": "the surface"}, {"series": "Selective deposition: each precursor on a layer of BuSH [butanethiol] on amorphous HfO₂ with 6.7 OH per nm²", "what_changes": "the precursor"}, {"series": "Selective deposition: GaCl₃ [gallium trichloride] on a layer of each inhibitor on amorphous HfO₂ with 6.7 OH per nm²", "what_changes": "the inhibitor"}], "method": {"slab": "The slab was cut from a glass that the learned potential PET-MAD-S 1.6 quenched from the melt, and that r²SCAN+rVV10 relaxed to zero stress. Its lower part is held, and carries three split water molecules. That potential placed the water, and annealed the slab, and r²SCAN+rVV10 then chose among several forms. Learned potentials proposed the layer's packing. For this record DFT relaxed all but the 49 held atoms of the slab's 153 (Hf₂₈C₁₆H₄₆S₄O₅₉), in a periodic cell of 11.05 by 10.82 Å at 92° (1.19 nm²) that is 32.5 Å high. Those atoms and that height are the full layer's.", "dft": "Plane-wave PAW DFT, with a cutoff of 540 eV (around which the plane waves fade out), the Γ point alone, Gaussian smearing of 0.01 eV and a dipole correction. Each gas is one molecule in a box, at the same cutoff. Structures were converged on r²SCAN+rVV10's own forces, to 0.05 eV/Å, or at worst 0.1, unless a doubt says otherwise, by our optimiser, in which a learned potential only chooses the next point. Each energy is then a single point with a search for lower electronic states, magnetic ones included. The values in HSE06-D3(BJ), optB88-vdW, rev-vdW-DF2 and ωB97M-V are such single points on r²SCAN+rVV10's structures, and not those methods' own minima or saddles.", "search": "The structures were proposed by the potential PET-MAD (PET-MAD-S 1.6, learned from r²SCAN without spin), with D3(BJ) added. For binding, the whole precursor was dropped on the layer from up to 32 starts, and the lowest were briefly annealed with the layer. A reaction's own start counts as bound too, unless the potential's way in to it has a hump that would hinder it. A lower start behind such a hump is noted, or listed as a reaction if it binds by over 1.8 eV. Each search's energies count from the lowest, in DFT, of a few forms of the layer alone, among them any lower one that it had itself made. These reactions were searched, unless a note says otherwise: the sort that is fastest on the clean face and up to two others, at the roomiest places that the layer leaves, and the likeliest of a few sorts of attack on the inhibitor. For each, the precursor was lowered into the layer from up to 32 starts, held with its bonds half made, and annealed. The lowest structures were climbed to saddles, or scanned along those bonds. Where the top was low, the precursor was also drawn back out by stages, to look for a higher point on its way in. DFT then converged the best path's top and its products, but didn't follow the path between them. A saddle has a negative curvature in DFT along the reacting bonds, and may have soft unstable motions besides. Where none was reached, the top is a structure that springs held, without the springs' energy, which can lie above or below the true saddle. Where the way in has a top too, the values are for the one whose free energy at 500 K is estimated to be higher, and each rate takes whichever is higher by its own method and temperature. A second learned potential also annealed some of the best structures, and its structure is used where DFT found that clearly lower. A lower pose or path, or another reaction altogether, may exist.", "states": "All of these are r²SCAN+rVV10's, unless a key names another method. An atom's number is its place in the cell, and a bonded neighbour is any atom within about 1.3 times the sum of the covalent radii, which at a saddle can be a mere contact. Energies count from the surface before the step, with any arriving gas far away. A slab's gap and edges are those of the whole thin slab at its k-points, surface states and underside included, so they aren't the material's own. The dipole is the whole cell's, and is positive where its positive end is on top. The room above a site is the mean distance to the inhibitors' nearest heavy atom from points 1.5, 3 and 4.5 Å above it, each counted up to 6 Å. Positions are those of the precursor and the atoms that hold it, with the vacuum along +z.", "rates": "Rates are by transition-state theory, from each named method's energies on r²SCAN+rVV10's structures, with a value for each temperature. The spread is the range of the methods' logarithms. rev-vdW-DF2 and optB88-vdW are close kin, so their agreement shows little. Gases are ideal, with their translation, rigid rotation, symmetry number and spin. Calculated vibrations are r²SCAN+rVV10's harmonic ones, of the whole molecule and of the surface's light atoms that it engages. A small imaginary one counts as real, and any under 50 cm⁻¹ is raised to that. Vibrations from the clean face are r²SCAN+rVV10's harmonic ones for the same sort of state without the inhibitor, so they leave out any entropy that crowding takes. Estimated vibrations come from a rule of ours, which turns a gas's rigid motions into soft vibrations and is fitted to calculated ones, so their prefactors are only typical ones. On 919 calculated states, most of them outside that fit, it misses the free energy's thermal part by 12% on average (about 13-fold in a rate at 280 °C), and by far more with bulky ligands, so it's shifted to match a like calculated state where there is one. Every site is taken to cover 0.2 nm², to match the calculated one, to ignore its neighbours and to trap each molecule that strikes it while it's empty. Desorption follows from that by detailed balance. “At once” marks a constant over kT/h, about 10¹³ s⁻¹, where this theory fails and no spread is given. A reaction's rate is how fast an unreacted site is converted for good, if that were its only reaction. A product can fall back until its by-product leaves, or until a further step uses it up, which is assumed to take a second. Only the time that a site spends unreacted is counted, so a rate can exceed that step's. The rate includes the wait for a molecule, so it can't exceed the collisions, and methods that all reach that limit may still differ on the barrier. Tunnelling, other conformers and a weakly bound molecule's free gliding are left out, so the spread isn't the whole error. These are single steps on an ideal face, and not rates of growth."}, "known_errors": ["This method's transition states missed our check against measurements: r²SCAN+rVV10 put 18 of 19, mostly of small molecules on silicon and metals, lower against the gas than experiments do, and was off by 0.38 eV on average (76% of their mean size, or 3.7 decades in a rate at 250 °C), and rev-vdW-DF2 by 0.30 eV (59%). A second check judged r²SCAN+rVV10's mean errors by pass marks that we fixed beforehand. Its measurements are mostly of small molecules, and its desorptions mostly of weakly bound ones, near 200 K. The 55 free-energy barriers to desorption from metals were 22% off, mostly too high, which passes, but is no better than guessing one value for all (rev-vdW-DF2 was 30% off, mostly too low, and misses). Without Au and Ag r²SCAN+rVV10's error is 32%, which would miss. The 31 on bare oxides and graphite were 18% off, which passes (rev-vdW-DF2 was 29% off, and misses). The 20 prefactors of desorption were 1.5 decades off, mostly too high, which only just passes, but is no better than guessing one value for all. The 16 free-energy barriers to a first reaction on metals were 26% off, mostly too low, which misses (rev-vdW-DF2 was 26% off, mostly too low, and misses). The 14 free-energy barriers to a layer's decomposition on metals were 51% off, mostly too high, which misses, and is no better than guessing one value for all (rev-vdW-DF2 was 50% off, and misses). The worst was four times too high, in a perfect layer that left its fragments no free site, and 3 more layers gave no value. The 10 chances that a precursor reacts at a collision were 4.2 decades off, too high in 8, which misses, and is no better than guessing one value for all (rev-vdW-DF2 was 4.0 decades off, too high in 8, and misses). About half of those references are our estimates from the dose that saturates a face, whereas the calculation is for its best site. The 12 chances that H₂ or CH₄ reacts at a collision with a metal were 1.6 decades off, too high in 12, which passes (rev-vdW-DF2 was 1.0 decades off, too high in 10, and passes). The 43 full layers' densities were 27% off, which misses. On metals the outcome was right for 42 of 43 molecules that react on heating, and 18 of 27 that leave whole, which misses. Another 5 of its slowest cases hadn't ended. No rate was checked for a precursor of Mo, Ru or Hf, on a native oxide, or for any precursor on a layer.", "The layer is one packing in a small periodic cell, on an ideal slab, and a missing molecule repeats in every cell. A real layer has a range of gaps, and boundaries and dirt, and can spread aside to make room. A co-reactant can also change it, as by hydrolysing a silane's remaining ligands. So these numbers don't say whether a real film grows. No barrier in a layer has been checked against a measurement.", "Forty cases on layers were searched again, from another seed and with twice the effort. In r²SCAN+rVV10, 76 bound states moved by 0.06 eV on average (5% of the binding), and three were lower by 0.2 to 0.9 eV. 126 reactions' tops moved by 0.15 eV (13% of their mean distance from the gas's level): 12 were lower by 0.2 to 1.3 eV, and 14 higher by 0.2 to 1.0. So the fastest rate at 250 °C moved over a hundredfold on 17 of 75 faces. Both searches share their potentials and their rules for sites, and can miss the same path.", "Outside the rates, energies are electronic ones, extrapolated to no smearing, with no zero-point, thermal or entropy terms and no spin–orbit coupling. They hold for this slab and coverage, and the slab's size wasn't varied for this case.", "These are calculated steps on ideal slabs, and no forecast of whether or where a film grows, even where the methods agree. A rule that we built on such steps called 22 of 50 published cases of selective deposition rightly (44%), where always saying “no selectivity” gets 25."], "doubts": ["This is one patch of 1.2 nm² of one glass, whose sites differ from each other and from other patches'."], "on_the_full_layer": {"the_layer_alone": {"room_above_the_roomiest_site_Å": 2.7, "gap_eV": {"r²SCAN+rVV10": 3.86, "HSE06-D3(BJ)": 4.75}, "band_edges_from_the_vacuum_eV": {"r²SCAN+rVV10": {"highest_filled": -5.71, "lowest_empty": -1.85}, "HSE06-D3(BJ)": {"highest_filled": -6.21, "lowest_empty": -1.46}}, "dipole_e_Å": 0.21}, "binding": {"value": {"quantity": "adsorption energy of the whole precursor, which is negative where it binds", "eV": {"r²SCAN+rVV10": -1.79, "HSE06-D3(BJ)": -1.89, "optB88-vdW": -1.74, "rev-vdW-DF2": -1.54, "ωB97M-V": -1.82}, "agreement": "The slab's 5 methods with dispersion agree on the sign, and span 0.35 eV, or 20% of r²SCAN+rVV10's value."}, "held_by": "bonding of its Ga to an inhibitor's S", "shortest_distances_Å": {"its Ga to an inhibitor's S": 2.3}, "height_of_its_Ga_above_the_undisturbed_layer's_highest_heavy_atom_Å": -1.7, "bader_charge_of_the_bound_molecule_e": -0.28}, "reactions": [{"sort": "exchange of its Cl with the face's O–H", "equation": "O–H* + GaCl₃ → O–GaCl₂* + HCl"}, {"sort": "an attack at the S that anchors the inhibitor, with a ligand going to the face's Hf", "equation": "[C₄H₉S]* + GaCl₃ → Cl* + [C₄H₉S]GaCl₂", "outcome": "Its products lie above any top that was found, so it rises to them.", "doubts": ["Some of these results are doubtful; see the notes after them."], "values": [{"quantity": "reaction energy with all the products on the surface, from the layer and the gas apart", "eV": {"r²SCAN+rVV10": -1.59, "HSE06-D3(BJ)": -1.57, "optB88-vdW": -1.55, "rev-vdW-DF2": -1.4, "ωB97M-V": -1.59}, "agreement": "The slab's 5 methods with dispersion agree on the sign, and span 0.19 eV, or 12% of r²SCAN+rVV10's value."}, {"quantity": "reaction energy with its last product in the gas, from the layer and the gas apart", "eV": {"r²SCAN+rVV10": -0.34, "HSE06-D3(BJ)": -0.24, "optB88-vdW": -0.19, "rev-vdW-DF2": -0.29, "ωB97M-V": -0.31}, "agreement": "The slab's 5 methods with dispersion agree on the sign, and span 0.15 eV, or 44% of r²SCAN+rVV10's value."}], "states": [{"state": "the products on the surface", "energy_eV": -1.59, "lengths_Å": {"Ga154–S102": 2.18, "Cl155–Hf55": 2.6, "Ga154–Cl155": 2.38, "S102–Hf55": 4.92}, "height_of_its_Ga_above_the_undisturbed_layer's_highest_heavy_atom_Å": -1.2, "bonded_neighbours_Å": {"Hf55": "O80 1.96, O72 2.07, O70 2.09, O92 2.11, Cl155 2.60, S144 2.73", "S102": "C101 1.84, Ga154 2.18", "Ga154": "Cl157 2.15, Cl156 2.20, Cl155 2.38, S102 2.18", "Cl155": "Ga154 2.38, Hf55 2.60"}, "bader_charges_e": {"Hf55": 2.65, "S102": -0.47, "Ga154": 1.52, "Cl155": -0.67}, "gap_eV": {"r²SCAN+rVV10": 3.59, "HSE06-D3(BJ)": 4.53}, "dipole_e_Å": -0.24}, {"state": "the surface without what leaves", "energy_eV": -0.34, "lengths_Å": {"Cl155–Hf55": 2.42}, "bonded_neighbours_Å": {"Hf55": "O80 1.98, O72 2.09, O70 2.12, O92 2.19, Cl155 2.42, S144 2.72", "Cl155": "Hf55 2.42"}, "bader_charges_e": {"Hf55": 2.65, "Cl155": -0.7}, "gap_eV": {"r²SCAN+rVV10": 4.23, "HSE06-D3(BJ)": 5.15}, "dipole_e_Å": 0.1}], "positions_Å": {"the products on the surface": "Hf55 4.47 5.43 16.85; O70 5.40 6.94 15.75; O72 5.44 3.61 16.74; O80 3.33 5.27 15.27; O92 2.91 6.79 17.26; C101 6.53 6.17 21.66; S102 5.43 7.56 21.17; S144 6.96 6.09 17.76; Ga154 3.59 6.41 20.94; Cl155 4.04 4.74 19.32; Cl156 1.97 7.63 20.08; Cl157 2.91 5.11 22.52"}, "notes_on_the_results": {"doubts": ["Its product is a lower form that another search met, perhaps at another place, and no path to that form was searched."]}}], "not_searched": ["The clean face's reaction GaCl₃ → GaCl₂* + Cl* wasn't searched here."], "rates": {"celsius": [150, 250, 350], "gas_pressure_Pa": 10, "log10_collisions_with_a_site_per_second": [4.3, 4.2, 4.2], "the_whole_molecule": {"vibrations": "estimated", "entropy_of_adsorption_J_per_mol_K_at_250_C_and_1_bar": -181, "desorption": {"log10_prefactor_per_second_at_250_C": 17.5, "arrhenius_activation_energy_eV_at_250_C": {"r²SCAN+rVV10": 1.8, "rev-vdW-DF2": 1.55, "optB88-vdW": 1.74, "HSE06-D3(BJ)": 1.89, "ωB97M-V": 1.82}, "log10_rate_constant_per_second": {"r²SCAN+rVV10": [-3.9, 0.2, 2.9], "rev-vdW-DF2": [-0.9, 2.6, 5.0], "optB88-vdW": [-3.3, 0.7, 3.4], "HSE06-D3(BJ)": [-5.1, -0.7, 2.2], "ωB97M-V": [-4.2, -0.1, 2.7], "spread": [4.2, 3.3, 2.8]}}, "log10_share_of_sites_taken_if_it_did_not_react": {"r²SCAN+rVV10": [0.0, 0.0, 0.0], "rev-vdW-DF2": [0.0, 0.0, -0.8], "optB88-vdW": [0.0, 0.0, -0.1], "HSE06-D3(BJ)": [0.0, 0.0, 0.0], "ωB97M-V": [0.0, 0.0, 0.0], "spread": [0.0, 0.0, 0.8]}}, "reactions": [{"equation": "O–H* + GaCl₃ → O–GaCl₂* + HCl"}, {"equation": "[C₄H₉S]* + GaCl₃ → Cl* + [C₄H₉S]GaCl₂, where the inhibitor's group is in square brackets", "note": "Its energy rises all the way to its products, with no transition state.", "vibrations": "estimated", "log10_chance_that_a_colliding_molecule_reacts_before_it_leaves": {"r²SCAN+rVV10": [0.0, 0.0, 0.0], "rev-vdW-DF2": [0.0, 0.0, 0.0], "optB88-vdW": [0.0, 0.0, 0.0], "HSE06-D3(BJ)": [0.0, 0.0, 0.0], "ωB97M-V": [0.0, 0.0, 0.0], "spread": [0.0, 0.0, 0.0]}, "log10_rate_per_site_per_second_if_it_were_the_only_reaction": {"r²SCAN+rVV10": [2.3, 4.2, 4.2], "rev-vdW-DF2": [4.1, 4.2, 4.2], "optB88-vdW": [1.1, 4.1, 4.2], "HSE06-D3(BJ)": [-0.1, 3.6, 4.2], "ωB97M-V": [1.6, 4.2, 4.2], "spread": [4.2, 0.6, 0.0]}}]}}, "on_the_layer_with_one_molecule_missing": {"the_layer_alone": {"room_above_the_roomiest_site_Å": 3.8, "gap_eV": {"r²SCAN+rVV10": 4.25, "HSE06-D3(BJ)": 5.17}, "band_edges_from_the_vacuum_eV": {"r²SCAN+rVV10": {"highest_filled": -5.83, "lowest_empty": -1.59}, "HSE06-D3(BJ)": {"highest_filled": -6.34, "lowest_empty": -1.17}}, "dipole_e_Å": 0.38}, "binding": {"value": {"quantity": "adsorption energy of the whole precursor, which is negative where it binds", "eV": {"r²SCAN+rVV10": -1.96, "HSE06-D3(BJ)": -2.06, "optB88-vdW": -1.86, "rev-vdW-DF2": -1.72, "ωB97M-V": -2.0}, "agreement": "The slab's 5 methods with dispersion agree on the sign, and span 0.34 eV, or 17% of r²SCAN+rVV10's value."}, "held_by": "bonding of its Ga to the face's O and hydrogen bonding of its Cl to the face's H", "shortest_distances_Å": {"its Cl to the face's H": 2.29, "its Ga to the face's O": 1.9}, "height_of_its_Ga_above_the_undisturbed_layer's_highest_heavy_atom_Å": -0.4, "bader_charge_of_the_bound_molecule_e": -0.1, "changes_among_the_surface's_own_bonds": "Hf55–O94 formed"}, "reactions": [{"sort": "exchange of its Cl with the face's O–H", "equation": "O–H* + GaCl₃ → O–GaCl₂* + HCl"}, {"sort": "an attack at the S that anchors the inhibitor, with a ligand going to the face's Hf", "equation": "[C₄H₉S]* + GaCl₃ → Cl* + [C₄H₉S]GaCl₂", "outcome": "DFT converged a saddle. On the way in between the inhibitors, the potential found no hump that lay above both its own top of the reaction and a level 1.1 eV under the gas.", "doubts": ["Some of these results are doubtful; see the notes after them."], "values": [{"quantity": "energy of the saddle, from the layer and the gas apart", "eV": {"r²SCAN+rVV10": -0.67, "HSE06-D3(BJ)": -0.72, "optB88-vdW": -0.6, "rev-vdW-DF2": -0.44, "ωB97M-V": -0.66}, "agreement": "The slab's 5 methods with dispersion agree on the sign, and span 0.28 eV, or 42% of r²SCAN+rVV10's value."}, {"quantity": "barrier, from the bound precursor to the saddle", "eV": {"r²SCAN+rVV10": 1.29, "HSE06-D3(BJ)": 1.33, "optB88-vdW": 1.26, "rev-vdW-DF2": 1.27, "ωB97M-V": 1.34}, "agreement": "The slab's 5 methods with dispersion span 0.08 eV, or 6% of r²SCAN+rVV10's value."}, {"quantity": "reaction energy with all the products on the surface, from the layer and the gas apart", "eV": {"r²SCAN+rVV10": -1.75, "HSE06-D3(BJ)": -1.82, "optB88-vdW": -1.64, "rev-vdW-DF2": -1.49, "ωB97M-V": -1.76}, "agreement": "The slab's 5 methods with dispersion agree on the sign, and span 0.33 eV, or 19% of r²SCAN+rVV10's value."}, {"quantity": "reaction energy with its last product in the gas, from the layer and the gas apart", "eV": {"r²SCAN+rVV10": 0.01, "HSE06-D3(BJ)": 0.19, "optB88-vdW": 0.12, "rev-vdW-DF2": -0.04, "ωB97M-V": 0.11}, "agreement": "The slab's 5 methods with dispersion disagree on the sign, and span 0.23 eV."}], "states": [{"state": "the reaction's top", "energy_eV": -0.67, "lengths_Å": {"Ga142–S132": 2.55, "Cl143–Hf55": 2.51, "Ga142–Cl143": 2.94, "S132–Hf55": 2.79}, "height_of_its_Ga_above_the_undisturbed_layer's_highest_heavy_atom_Å": -0.9, "bonded_neighbours_Å": {"Hf55": "O80 1.98, O70 2.09, O72 2.13, O92 2.15, O98 2.28, Cl143 2.51, S132 2.79", "S132": "C131 1.83, Ga142 2.55, Hf71 2.71, Hf55 2.79", "Ga142": "O98 1.85, Cl144 2.16, Cl145 2.17, S132 2.55", "Cl143": "Hf55 2.51"}, "bader_charges_e": {"Hf55": 2.66, "S132": -0.65, "Ga142": 1.7, "Cl143": -0.71}, "gap_eV": {"r²SCAN+rVV10": 3.63, "HSE06-D3(BJ)": 4.45}, "dipole_e_Å": -0.2}, {"state": "the products on the surface", "energy_eV": -1.75, "lengths_Å": {"Ga142–S132": 2.24, "Cl143–Hf55": 2.51, "Ga142–Cl143": 4.23, "S132–Hf55": 4.49}, "height_of_its_Ga_above_the_undisturbed_layer's_highest_heavy_atom_Å": -1.1, "other_changes_among_the_surface's_own_bonds": "Hf55–O94 formed", "bonded_neighbours_Å": {"Hf55": "O80 2.00, O72 2.09, O92 2.18, O98 2.19, O70 2.23, O94 2.34, Cl143 2.51", "S132": "C131 1.84, Ga142 2.24, Hf71 2.80", "Ga142": "O98 1.88, Cl145 2.15, Cl144 2.19, S132 2.24", "Cl143": "Hf55 2.51"}, "bader_charges_e": {"Hf55": 2.72, "S132": -0.57, "Ga142": 1.64, "Cl143": -0.71}, "gap_eV": {"r²SCAN+rVV10": 4.06, "HSE06-D3(BJ)": 4.98}, "dipole_e_Å": -0.33}, {"state": "the surface without what leaves", "energy_eV": 0.01, "lengths_Å": {"Cl143–Hf55": 2.72}, "bonded_neighbours_Å": {"Hf55": "O80 1.94, O98 1.99, O72 2.10, O70 2.13, O92 2.20, Cl143 2.72", "Cl143": "Hf71 2.59, Hf55 2.72"}, "bader_charges_e": {"Hf55": 2.69, "Cl143": -0.72}, "gap_eV": {"r²SCAN+rVV10": 4.23, "HSE06-D3(BJ)": 5.15}, "dipole_e_Å": 0.25}], "notes_on_the_results": {"doubts": ["The surface without what leaves was built afresh from the undisturbed layer, which gave a lower form than the search's own. No path to that form was searched."]}}], "not_searched": ["The clean face's reaction GaCl₃ → GaCl₂* + Cl* wasn't searched here."], "rates": {"celsius": [150, 250, 350], "gas_pressure_Pa": 10, "log10_collisions_with_a_site_per_second": [4.3, 4.2, 4.2], "the_whole_molecule": {"vibrations": "estimated", "entropy_of_adsorption_J_per_mol_K_at_250_C_and_1_bar": -191, "desorption": {"log10_prefactor_per_second_at_250_C": 18.0, "arrhenius_activation_energy_eV_at_250_C": {"r²SCAN+rVV10": 1.89, "rev-vdW-DF2": 1.65, "optB88-vdW": 1.8, "HSE06-D3(BJ)": 1.99, "ωB97M-V": 1.93}, "log10_rate_constant_per_second": {"r²SCAN+rVV10": [-4.6, -0.3, 2.6], "rev-vdW-DF2": [-1.7, 2.1, 4.6], "optB88-vdW": [-3.4, 0.7, 3.4], "HSE06-D3(BJ)": [-5.8, -1.2, 1.9], "ωB97M-V": [-5.0, -0.6, 2.3], "spread": [4.1, 3.3, 2.7]}}, "log10_share_of_sites_taken_if_it_did_not_react": {"r²SCAN+rVV10": [0.0, 0.0, 0.0], "rev-vdW-DF2": [0.0, 0.0, -0.6], "optB88-vdW": [0.0, 0.0, -0.1], "HSE06-D3(BJ)": [0.0, 0.0, 0.0], "ωB97M-V": [0.0, 0.0, 0.0], "spread": [0.0, 0.0, 0.6]}}, "reactions": [{"equation": "O–H* + GaCl₃ → O–GaCl₂* + HCl"}, {"equation": "[C₄H₉S]* + GaCl₃ → Cl* + [C₄H₉S]GaCl₂, where the inhibitor's group is in square brackets", "vibrations": "calculated and estimated", "over_its_transition_state_from_the_bound_molecule": {"log10_prefactor_per_second_at_250_C": 13.1, "log10_rate_constant_per_second": {"r²SCAN+rVV10": [-2.8, 0.2, 2.3], "rev-vdW-DF2": [-2.6, 0.4, 2.5], "optB88-vdW": [-2.4, 0.5, 2.5], "HSE06-D3(BJ)": [-3.3, -0.2, 1.9], "ωB97M-V": [-3.4, -0.2, 1.9], "spread": [1.0, 0.7, 0.6]}}, "log10_rate_per_site_per_second_if_it_were_the_only_reaction": {"r²SCAN+rVV10": [-2.9, 0.2, 2.3], "rev-vdW-DF2": [-2.6, 0.4, 1.9], "optB88-vdW": [-2.7, 0.5, 2.5], "HSE06-D3(BJ)": [-3.4, -0.9, 1.8], "ωB97M-V": [-3.5, -0.3, 1.9], "spread": [0.9, 1.4, 0.7]}}]}}, "run_times": ["annealing of the layer with the learned potential PET-MAD and D3(BJ), 2 runs (141 to 153 atoms): 568 to 1,137 s each on 16 vCPUs (AMD EPYC).", "search for the precursor's poses on the layer with the learned potential PET-MAD and D3(BJ), 2 runs (145 to 157 atoms): 487 to 673 s each on 16 vCPUs (Intel Xeon).", "search for the precursor's reaction in the layer with the learned potential PET-MAD and D3(BJ), 4 runs (145 to 157 atoms): 2,113 to 3,732 s each on 16 vCPUs (AMD EPYC, Intel Xeon).", "r²SCAN+rVV10 relaxation of a molecule in the DFT code, with the learned potential PET-MAD choosing the steps, 4 runs (2 to 17 atoms): 15 to 75 s each on 8 vCPUs (AMD EPYC, Intel Xeon).", "r²SCAN+rVV10 single point of a molecule in the DFT code, with a search for lower electronic states, 4 runs (2 to 17 atoms): 16 to 94 s each on 8 vCPUs (AMD EPYC, Intel Xeon).", "r²SCAN+rVV10 relaxation, with the learned potential PET-MAD choosing the steps, 23 runs (128 to 157 atoms): 50 to 384 s each on 16 vCPUs (AMD EPYC, Intel Xeon).", "anneals by molecular dynamics, and relaxations with a learned potential, and not DFT, 6 runs (145 to 157 atoms): 140 to 187 s each on one shared H100.", "r²SCAN+rVV10 single point, with a search for lower electronic states, 17 runs (128 to 157 atoms): 110 to 578 s each on 16 vCPUs (AMD EPYC, Intel Xeon).", "r²SCAN+rVV10 search for a saddle in the DFT code, with the learned potential PET-MAD choosing the steps, 3 runs (145 to 157 atoms): 191 to 483 s each on 16 vCPUs (AMD EPYC, Intel Xeon).", "r²SCAN+rVV10 held relaxation, with the learned potential PET-MAD choosing the steps, 3 runs (145 to 157 atoms): 62 to 117 s each on 16 vCPUs (AMD EPYC).", "rev-vdW-DF2 single point, with a search for lower electronic states, 4 runs (128 to 153 atoms): 55 to 89 s each on 16 vCPUs (AMD EPYC).", "optB88-vdW single point, with a search for lower electronic states, 4 runs (128 to 153 atoms): 58 to 88 s each on 16 vCPUs (AMD EPYC).", "HSE06-D3(BJ) single point, with a search for lower electronic states, 2 runs (141 to 153 atoms): 25 to 31 s each on one H200.", "ωB97M-V single point, with a search for lower electronic states, 2 runs (141 to 153 atoms): 42 to 54 s each on one H200.", "rev-vdW-DF2 single point of a molecule in the DFT code, with a search for lower electronic states, 4 runs (2 to 17 atoms): 15 to 121 s each on 8 vCPUs (AMD EPYC, Intel Xeon).", "optB88-vdW single point of a molecule in the DFT code, with a search for lower electronic states, 4 runs (2 to 17 atoms): 11 to 122 s each on 8 vCPUs (AMD EPYC, Intel Xeon).", "HSE06-D3(BJ) single point of a molecule in the DFT code, with a search for lower electronic states, 2 runs (2 to 4 atoms): 14 to 47 s each on 8 vCPUs (AMD EPYC, Intel Xeon).", "ωB97M-V single point of a molecule in the DFT code, with a search for lower electronic states, 2 runs (2 to 4 atoms): 35 to 68 s each on 8 vCPUs (AMD EPYC).", "HSE06-D3(BJ) single point of a molecule in the DFT code, with a search for lower electronic states, 2 runs (17 atoms): 32 to 65 s each on 16 vCPUs (AMD EPYC, Intel Xeon).", "ωB97M-V single point of a molecule in the DFT code, with a search for lower electronic states, 2 runs (17 atoms): 157 to 181 s each on 16 vCPUs (AMD EPYC, Intel Xeon).", "rev-vdW-DF2 single points on 7 structures in the DFT code, with a search for lower electronic states (157 atoms): 469 s on 16 vCPUs (AMD EPYC).", "optB88-vdW single points on 7 structures in the DFT code, with a search for lower electronic states (157 atoms): 457 s on 16 vCPUs (AMD EPYC).", "HSE06-D3(BJ) single points on 7 structures in the DFT code, with a search for lower electronic states (157 atoms): 3,493 s on 16 vCPUs (AMD EPYC).", "ωB97M-V single points on 7 structures in the DFT code, with a search for lower electronic states (157 atoms): 14,447 s on 16 vCPUs (AMD EPYC).", "rev-vdW-DF2 single points on 6 structures in the DFT code, with a search for lower electronic states (145 atoms): 780 s on 16 vCPUs (Intel Xeon).", "optB88-vdW single points on 6 structures in the DFT code, with a search for lower electronic states (145 atoms): 781 s on 16 vCPUs (Intel Xeon).", "HSE06-D3(BJ) single points on 6 structures in the DFT code, with a search for lower electronic states (145 atoms): 2,895 s on 16 vCPUs (AMD EPYC).", "ωB97M-V single points on 6 structures in the DFT code, with a search for lower electronic states (145 atoms): 9,132 s on 16 vCPUs (AMD EPYC).", "r²SCAN+rVV10 force constants by finite differences in the DFT code, 2 runs (141 to 145 atoms): 349 to 1,007 s each on 16 vCPUs (Intel Xeon).", "r²SCAN+rVV10 force constants by finite differences in the DFT code (4 atoms): 99 s on 8 vCPUs (AMD EPYC).", "HSE06-D3(BJ) single point, with a search for lower electronic states, 2 runs (128 to 140 atoms): 470 to 643 s each on 16 vCPUs (AMD EPYC, Intel Xeon).", "ωB97M-V single point, with a search for lower electronic states, 2 runs (128 to 140 atoms): 1,414 to 2,133 s each on 16 vCPUs (AMD EPYC)."]}